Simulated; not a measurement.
{"property": "XPS core-level shifts at a defect", "host": "silicon", "formula": "Si", "space_group": "Fd-3m", "defect": "O on a site of Si", "symbol": "O_Si(0)", "charge": 0, "series": ["Core-level shifts of O in silicon", "Core-level shifts of the host's atoms around a guest on a site of Si in silicon"], "method": "Every value is calculated by DFT, and not measured, in the plane-wave PAW program VASP 6.6.1. The cell has 216 sites, on a lattice from r²SCAN in our DFT code, with one mean-value k-point, a cutoff of 410 eV and the PAW files O and Si_GW. The start is the lowest state of this charge in an earlier search of many sites, shapes and spins, in r²SCAN and HSE06. Its relaxation is in the meta-GGA r²SCAN, as a closed shell. That state's bonds, charges and core levels are used to choose at most three atoms, within 5.5 Å of the defect. On that structure, r²SCAN, the screened hybrid HSE06 and the GGA PBEsol give each one's binding energy as the difference of two total energies (ΔSCF), without and with a whole core hole. Its electron leaves the cell, the valence electrons relax, and the atoms and the other core electrons are held. The hole has no spin, and there is no spin–orbit coupling. Such an energy holds a constant of the PAW file, so only its shift is given, from a reference in the same supercell. Our own code aligns each cell with the perfect one by its far atoms' core levels, and takes out the potential of a charged defect's images, as Kumagai and Oba's point charges (Phys. Rev. B 89, 195205) in the crystal's calculated static permittivity. The warm-ups start from neutral atoms' density, which in a charged cell draws a harmless warning from VASP's mixer (BRMIX).", "definitions": "A positive shift is to a higher binding energy. It's that between two peaks of one sample, with one Fermi level, in the limit of few defects. A defect that moves the Fermi level also moves all the peaks together, which isn't counted. A charged defect's own potential is counted, with no screening by free carriers or by a nearby defect of the other sign. The initial-state part is from the Kohn–Sham core level in the ground state, and the screening part is the rest, which is negative where the electrons screen the hole better than at the reference. The final state is the one that an SCF with a closed shell reached, and there are no satellites, widths or intensities. Few atoms lie beside a dilute defect, so a shift doesn't show that its peak could be seen. A small v is a vacancy.", "lab_check": "This method missed its lab check, whose mark was a mean miss of 25%. On 36 shifts of a host's atom with one or two known bonds changed, r²SCAN's mean miss was 0.63 eV, or 56% of the measured shifts' mean size (59% in HSE06 and 52% in PBEsol). Of the 34 that were measured at 0.3 eV or more, it gave 33 the right sign and 1 almost no shift, but it gave the smaller shift of Si–H in silicon the wrong sign. All are lines of O, C, Si, Ge or As, so no metal's line was checked, and none was measured at a lone defect in a bulk crystal. They are of the same bond at a surface, at an interface or in a film, where its strain, screening and charge differ. Our shift was too large in 13 of the 14 where our defect was charged (mostly O–H), and too small in 15 of the 22 where it was neutral. On 6 shifts between two forms of a guest, mostly in heavily doped or implanted samples, r²SCAN's mean miss was 2.55 eV (89%), with every sign right. Most of that miss is from two shifts in SiO₂ between forms of opposite charge, which it made about 2.5 times too large.", "known_error": "In our tests in r²SCAN, a cell about twice as large moved 35 shifts at 16 charged defects by a mean 0.02 eV (1.5% of their mean size) and at most 0.08, and 12 shifts at 6 neutral ones by a mean 0.04 eV (6%) and at most 0.15, at a deep defect in silicon. A cutoff of 600 eV with harder PAW files for the light elements moved 20 shifts by a mean 0.01 eV (0.7%). Like atoms' core levels in the perfect cells differ by up to 0.04 eV, and mostly by under 0.01, so a shift of under 0.1 eV means little. Searching 47 defects again, with three times the random moves, found a state that was over 0.1 eV lower at 5 of their 154 stable charges (3%), all in oxides.", "notes": ["With one k-point, atoms that should be alike beside a deep defect in silicon can differ in their places and shifts, and the most shifted of them is the one given. ", "In our tests on a few gas molecules, the frozen core of this PAW file for Si made Si 2p shifts about 10% larger than all-electron ΔSCF's in PySCF with bonds to F or Cl, and about 20% with bonds to O."], "lines": [{"line": "O 1s", "atom": "O1", "which": "the defect's own O", "neighbours_in_r²SCAN": "2 Si at 1.69 Å", "against": "the line of O_i(0) in the same crystal", "shift_eV": {"r²SCAN": 0.17, "HSE06": 0.22, "PBEsol": 0.13}, "agreement_between_methods": "The three methods agree on the sign. They span 0.09 eV, or 52% of their mean size.", "parts_in_r²SCAN_eV": {"initial_state": 0.56, "screening": -0.39}, "alignment_and_images_included_in_r²SCAN_eV": -0.06, "reference_sites_in_r²SCAN": [{"neighbours": "2 Si at 1.61 Å"}]}, {"line": "Si 2p", "atom": "Si2", "which": "the Si whose bonds the defect changes most, or one of several such, which is on or near a site of its own, 1.7 Å from the nearest part of the defect", "neighbours_in_r²SCAN": "1 O at 1.69 Å and 3 Si at 2.34 to 2.47 Å", "against": "the line of Si in the perfect crystal", "shift_eV": {"r²SCAN": 1.07, "HSE06": 1.09, "PBEsol": 0.95}, "agreement_between_methods": "The three methods agree on the sign. They span 0.14 eV, or 14% of their mean size.", "parts_in_r²SCAN_eV": {"initial_state": 0.88, "screening": 0.19}, "alignment_and_images_included_in_r²SCAN_eV": -0.04, "reference_sites_in_r²SCAN": [{"neighbours": "4 Si at 2.36 Å"}]}, {"line": "Si 2p", "atom": "Si7", "which": "of the Si at and around the defect, the one with the largest negative initial-state shift, which is on or near a site of its own, 3.2 Å from the nearest part of the defect", "neighbours_in_r²SCAN": "4 Si at 2.34 to 2.35 Å", "against": "the line of Si in the perfect crystal", "shift_eV": {"r²SCAN": -0.13, "HSE06": -0.13, "PBEsol": -0.12}, "agreement_between_methods": "The three methods agree on the sign. They span 0.01 eV, or 8% of their mean size.", "parts_in_r²SCAN_eV": {"initial_state": -0.15, "screening": 0.02}, "alignment_and_images_included_in_r²SCAN_eV": -0.04, "reference_sites_in_r²SCAN": [{"neighbours": "4 Si at 2.36 Å"}]}], "structure_in_r²SCAN": {"shape": "One O lies between the sites, with 2 Si at 1.69 Å. A 4-fold site of Si is empty, 1.09 Å from the O.", "largest_force_eV_per_Å": 0.03, "triplet_above_the_closed_shell_at_this_structure_and_k_point_eV": 0.78, "nearest_and_most_shifted_atoms": {"columns": "atom, x, y and z (Å from the defect's middle), and initial-state shift (eV; O 1s and Si 2p) from its own site in the perfect crystal, or for one of the defect's own atoms from its reference", "rows": ["O1 0.000 0.000 0.543 +0.56", "Si2 1.154 1.155 0.977 +0.88", "Si3 -1.156 -1.156 0.975 +0.87", "Si4 -1.156 1.156 -2.008 +0.34", "Si5 1.157 -1.157 -2.008 +0.34", "Si6 -2.733 0.024 2.242 -0.15", "Si7 0.024 -2.733 2.242 -0.15", "Si8 2.732 -0.024 2.243 -0.15", "Si9 -0.025 2.733 2.244 -0.15", "Si10 -2.545 -2.546 -0.512 +0.17", "Si11 2.548 2.547 -0.507 +0.16", "Si12 -2.563 2.562 -0.586 +0.22", "Si13 2.563 -2.563 -0.585 +0.22", "Si14 -1.388 1.387 3.607 -0.08", "Si15 1.387 -1.388 3.607 -0.08", "Si16 0.020 2.700 -3.312 -0.08"]}, "references": {"O_i(0)": "One O lies between the sites, with 2 Si at 1.61 Å. Of the host's other atoms, these have drawn apart: Si–Si from 2.36 to 3.21 Å."}, "primitive_cell_Å": ["0.0000 2.7221 -2.7221", "-2.7221 -2.7221 0.0000", "0.0000 2.7221 2.7221"], "supercell_matrix": [[-3, -6, -3], [-3, 0, 3], [-3, 0, -3]], "nearest_image_Å": 16.3}, "run_times": ["r²SCAN relaxation in VASP, with core levels and a triplet's single point (216 atoms): 6,028 s on 16 vCPUs (AMD EPYC).", "r²SCAN relaxation of the perfect cell in VASP, with core levels and Bader charges (216 atoms): 645 s on 16 vCPUs (AMD EPYC).", "r²SCAN relaxation in VASP, with core levels, a triplet's single point and Bader charges (217 atoms): 2,161 s on 16 vCPUs (AMD EPYC).", "r²SCAN single point in VASP, and its Bader charges in critic2 (216 atoms): 600 s on 16 vCPUs (AMD EPYC).", "r²SCAN single points without a core hole and with each, in VASP, from a semilocal warm-up, 3 runs (216 to 217 atoms): 970 to 3,885 s each on 16 vCPUs (AMD EPYC, Intel Xeon).", "HSE06 single point without a core hole, in VASP, from a semilocal warm-up, 3 runs (216 to 217 atoms): 1,399 to 2,752 s each on 16 vCPUs (AMD EPYC).", "HSE06 single point with a core hole, in VASP, from a semilocal warm-up, 5 runs (216 to 217 atoms): 1,311 to 2,533 s each on 16 vCPUs (AMD EPYC, Intel Xeon).", "PBEsol single points without a core hole and with each, in VASP, from a semilocal warm-up, 3 runs (216 to 217 atoms): 415 to 1,732 s each on 16 vCPUs (AMD EPYC).", "PBEsol single point without a core hole, in VASP, from a semilocal warm-up (216 atoms): 205 s on 16 vCPUs (AMD EPYC)."]}